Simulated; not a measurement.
{"formula": "Na2Y2B2TeO10", "space_group": "P2_1/c", "property": "electric field gradients and quadrupole couplings", "method": {"name": "r²SCAN", "program": "dft", "known_error": "In our tests on 74 crystals, 83 quadrupole couplings of various elements lay typically 10% from the measured ones, and within 25% four times in five, though small ones can be far off."}, "notes": ["The gradients are for atoms at rest. Vzz is the tensor's principal value of largest size. A coupling is the size of eQVzz/h, for the isotope's tabulated quadrupole moment Q (Stone, IAEA, INDC(NDS)-0833, 2021). A site's number counts its element's sites in the structure's order.", "Spin–orbit coupling is left out, which can move the gradients at and beside Te. In our tests it moved some heavy elements' by next to nothing, and Bi's in Bi₂Se₃ by over half.", "The remaining notes are on the crystal's structure and ground state.", "The gap in r²SCAN is typically 20 to 30% too narrow, by our tests."], "caution": "Some of these results are doubtful; see the notes after them.", "structure": {"cell": {"a": 6.29, "b": 9.968, "c": 6.743, "beta": 104.03}, "sites": [["Na", "4e", 0.4122, 0.1098, 0.8331], ["Y", "4e", 0.1262, 0.6667, 0.0229], ["B", "4e", 0.3373, 0.1, 0.3708], ["Te", "2a", 0, 0, 0], ["O", "4e", 0.0086, 0.1492, 0.8237], ["O", "4e", 0.1595, 0.6156, 0.3639], ["O", "4e", 0.2013, 0.0609, 0.4907], ["O", "4e", 0.2914, 0.0592, 0.1635], ["O", "4e", 0.4824, 0.6751, 0.0589]], "relaxed_in": "r²SCAN", "starting_structure": "a measured one from the Crystallography Open Database"}, "values": {"sites": {"Na": {"Vzz_1e21_V_per_m2": -1.02, "asymmetry": 0.35, "isotope": "23Na", "quadrupole_coupling_size_MHz": 2.57, "highest_NQR_line_MHz": 1.31}, "Y": {"Vzz_1e21_V_per_m2": -4.07, "asymmetry": 0.37}, "B": {"Vzz_1e21_V_per_m2": 2.68, "asymmetry": 0.42, "Vzz_axis": "at 89° to its shortest bond (to O)", "isotope": "11B", "quadrupole_coupling_size_MHz": 2.63, "highest_NQR_line_MHz": 1.35}, "Te": {"Vzz_1e21_V_per_m2": 15.5, "asymmetry": 0.29}, "O1": {"Vzz_1e21_V_per_m2": 10.7, "asymmetry": 0.06, "isotope": "17O", "quadrupole_coupling_size_MHz": 6.64, "highest_NQR_line_MHz": 1.99}, "O2": {"Vzz_1e21_V_per_m2": 11.5, "asymmetry": 0.12, "isotope": "17O", "quadrupole_coupling_size_MHz": 7.14, "highest_NQR_line_MHz": 2.14}, "O3": {"Vzz_1e21_V_per_m2": -6.02, "asymmetry": 0.82, "isotope": "17O", "quadrupole_coupling_size_MHz": 3.73, "highest_NQR_line_MHz": 1.01}, "O4": {"Vzz_1e21_V_per_m2": 9.72, "asymmetry": 0.5, "isotope": "17O", "quadrupole_coupling_size_MHz": 6.02, "highest_NQR_line_MHz": 1.73}, "O5": {"Vzz_1e21_V_per_m2": -5.52, "asymmetry": 0.74, "isotope": "17O", "quadrupole_coupling_size_MHz": 3.42, "highest_NQR_line_MHz": 0.944}}}, "ground_state": {"method": "r²SCAN", "program": "dft", "energy_above_hull_meV_per_atom": 0, "magnetic_order": "none"}, "notes_on_the_results": {"notes": ["By Löwdin's projections, B's p orbital along the axis of Vzz holds 0.54 electrons, and the two across it 0.64 each on average. These counts move charge from anions to cations, so they compare only between sites with like neighbours, and to about 0.03 electron. In our tests an imbalance of under 0.2 electron followed the gradient poorly.", "Where the asymmetry is near 1, Vzz's sign and axis say little."]}, "run_times": {"this_property": ["r²SCAN single point with electric field gradients (34 atoms, 96 k-points): 16 s on 16 vCPUs (AMD EPYC).", "r²SCAN single point (34 atoms, 96 k-points): 19 s on 16 vCPUs (AMD EPYC).", "Together these used 9.3 vCPU-minutes."]}}